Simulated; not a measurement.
{"formula": "Ni2O(PO4)", "space_group": "I4_1/amd", "property": "surface energy and work function", "of": {"face": "(1 0 1)", "terminations": ["O, with 3 Ni at 0.60 Å beneath it as cut", "O, with 3 O at 0.52 Å beneath it as cut"]}, "method": {"name": "r²SCAN on a slab", "program": "dft", "known_error": "In our r²SCAN tests on four faces of Fe and Ni, work functions were 0.25 to 1.0 eV too low, and Fe's mean surface energy matched measurement; other magnets' are untested."}, "notes": ["The slab was started in the crystal's magnetic order, and no other was tried at the face.", "The surface stress is rough: in our test on one face of a metal, it went from 0.8 to 1.9 N/m with the mesh and the thickness.", "The moments are sizes, for each element's outermost atoms, however deep those lie. Each is within a sphere whose radius is about 0.4 of its atom's shortest bond, so a change in that bond at the face changes the value by that alone.", "The cut breaks 20.5 Ni–O (1.98 to 2.00 Å) bonds per nm², for the two new faces together.", "The slab's two sides differ, so its energy and stress are their means, and any pair of numbers is in the order of the terminations.", "The slab's atoms weren't shaken in DFT, so any distortion that orders the orbitals at the face may have been missed. In our tests with a U on six faces whose ions have a choice of orbitals, shaking lowered two surface energies, by 12 and 23%.", "The slab is bare and stoichiometric. A learned potential (PET-OMat) chose its cut and starting positions, from which r²SCAN relaxed it, with its middle held. A reconstruction may have been missed, and no other thickness was tried.", "The remaining notes are on the crystal's structure and ground state.", "Without a U, r²SCAN can turn an insulating oxide or halide with moments into a metal.", "r²SCAN can give a metal moments that are too large, or that the real one lacks, and can choose the wrong order."], "caution": "Some of these results are doubtful; see the notes after them.", "values": {"mean_surface_energy_J_per_m2": 1.68, "work_function_eV": [5.18, 8.6], "mean_tensile_surface_stress_averaged_over_directions_N_per_m": 1.9, "outer_atoms_move_out_from_slab_middle_A": [{"O": 0.03}, {"O": -0.07}], "moment_within_spheres_of_topmost_atoms_μB": [{"Ni": 1.53}, {"Ni": 1.05}], "their_moment_within_spheres_in_the_crystal_μB": [{"Ni": 1.4}, {"Ni": 1.4}]}, "structure": {"origin_choice": 2, "cell": {"a": 5.288, "c": 11.772}, "sites": [["Ni", "8c", 0, 0, 0], ["P", "4b", 0, 0.25, 0.375], ["O", "4a", 0, 0.75, 0.125], ["O", "16h", 0, 0.0051, 0.3054]], "relaxed_in": "r²SCAN", "starting_structure": "a calculated one from the Materials Project", "slab": {"atoms": 48, "thickness_A": 14.5, "surface_cell": {"a": 5.29, "b": 6.97, "gamma": 112.3}}}, "ground_state": {"method": "r²SCAN", "program": "dft", "energy_above_hull_meV_per_atom": 0, "magnetic_order": "antiferromagnetic", "kind_of_order_is_decided_in_this_method": false}, "notes_on_the_results": {"notes": ["In r²SCAN+U (U = 2.4 eV on Ni) the crystal is a metal. Here it's relaxed and cut without the U, which our slabs keep only for closed shells, or for magnets with a clear gap. The slab's d or f electrons may still have settled in other orbitals than the crystal's, which isn't checked directly.", "Another cut of this face gives 1.62 J/m², as the mean of its two sides.", "The remaining notes are on the crystal's structure and ground state.", "The magnetic order is undecided, since the lowest states are too close to rank with confidence."]}, "run_times": {"this_property": ["The learned potential PET-OMat, first guess at the structure, which DFT may not use (16 atoms): 9 s on 4 vCPUs (AMD EPYC).", "The learned potential PET-OMat, screening and relaxations of candidate slabs, 3 runs (at most 96 atoms): from 87 s (1 face) to 9.4 min (12 faces) on 16 vCPUs (AMD EPYC), summing to 15 min.", "r²SCAN relaxation in a fixed cell, 5 runs (spin-polarised, cell with vacuum): from 2.0 min (32 atoms, 49 k-points, 7 steps) to 13 min (64 atoms, 28 k-points, 11 steps) on 16 vCPUs, summing to 38 min.", "r²SCAN single point, 6 runs (spin-polarised): from 52 s (16 atoms, 1,386 k-points) to 21 min (64 atoms, 66 k-points, cell with vacuum) on 16 vCPUs, summing to 49 min.", "r²SCAN single point, 3 runs (spin-polarised): from 5 s (16 atoms, 1,232 k-points) to 9 s (32 atoms, 121 k-points, cell with vacuum) on one H100 GPU, summing to 20 s.", "r²SCAN single point with band energies (32 atoms, 121 k-points, bands at 38 k-points, spin-polarised, cell with vacuum): 3.8 min on 16 vCPUs (AMD EPYC).", "Together these used 28 vCPU-hours and 20 s of an H100.", "These runs were for 5 cuts of its faces together."]}}